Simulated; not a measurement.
{"formula": "C11H12OS2", "space_group": "P-1", "property": "band gap under pressure", "method": {"name": "r²SCAN+rVV10, from cells of slightly less and more volume with the shape and atoms relaxed, at 0 K", "program": "dft", "known_error": "In our tests of r²SCAN on nine mostly stiff crystals without moments, the gap's dE/d ln V was on average 1.0 eV from the measured one and its dE/dP 7 meV per GPa, though a soft crystal's error per GPa can be many times that."}, "notes": ["Its molecules, chains or layers are only weakly bound to one another, so the modulus, and any slope per GPa, is rough.", "The remaining notes are on the crystal's structure and ground state.", "In a crystal of molecules, the gap in r²SCAN+rVV10 was typically 35 to 45% narrower than by G₀W₀ in our tests."], "structure": {"cell": {"a": 4.977, "b": 7.899, "c": 14.076, "alpha": 83.07, "beta": 90.01, "gamma": 73.89}, "sites": [["C", "2i", 0.0123, 0.3054, 0.2115], ["C", "2i", 0.0477, 0.0076, 0.1211], ["C", "2i", 0.1032, 0.6818, 0.4959], ["C", "2i", 0.1131, 0.9677, 0.7973], ["C", "2i", 0.1252, 0.8173, 0.752], ["C", "2i", 0.1626, 0.2845, 0.1278], ["C", "2i", 0.1808, 0.1321, 0.0843], ["C", "2i", 0.2658, 0.0962, 0.7643], ["C", "2i", 0.299, 0.4205, 0.0844], ["C", "2i", 0.4118, 0.0897, 0.6806], ["C", "2i", 0.4386, 0.7905, 0.3562], ["H", "2i", -0.0035, 0.4221, 0.247], ["H", "2i", 0.0211, 0.3307, 0.5651], ["H", "2i", 0.0329, 0.2717, 0.4463], ["H", "2i", 0.0652, 0.8903, 0.0863], ["H", "2i", 0.2855, 0.4321, 0.0064], ["H", "2i", 0.2537, 0.5552, 0.5212], ["H", "2i", 0.2499, 0.7914, 0.6895], ["H", "2i", 0.2988, 0.1129, 0.0197], ["H", "2i", 0.3674, 0.2997, 0.7913], ["H", "2i", 0.2029, 0.5505, 0.1071], ["H", "2i", 0.4098, -0.0162, 0.6386], ["H", "2i", 0.5212, 0.3822, 0.1058], ["O", "2i", 0.2555, 0.2191, 0.8213], ["S", "2i", 0.279, 0.8483, 0.4628], ["S", "2i", 0.4085, 0.6127, 0.3067]], "relaxed_in": "r²SCAN+rVV10", "starting_structure": "a measured one from the Crystallography Open Database"}, "values": {"gap_slope_with_pressure_meV_per_GPa": -147, "gap_slope_with_log_volume_eV": 1.53, "least_direct_gap_slope_with_log_volume_eV": 1.39, "hydrostatic_bulk_modulus_GPa": 10.4}, "ground_state": {"method": "r²SCAN+rVV10", "program": "dft", "energy_above_hull_meV_per_atom": 140, "band_gap_eV": 2.32, "magnetic_order": "none"}, "notes_on_the_results": {"notes": ["With 2% less and more volume (steps of 0.02 in ln V), and the shape and atoms relaxed, the pressure changes by +0.23 and −0.19 GPa, which is a bulk modulus of 10.4 GPa. Each 1% of volume changes a by 0.33%, b by 0.30% and c by 0.33%, and the angles too.", "The r²SCAN+rVV10 gap changes by −31 meV when squeezed and by +30 meV when stretched, so dE/d ln V is 1.53 eV and dE/dP is −147.2 meV per GPa.", "The least direct gap changes by −28 meV when squeezed and by +27 meV when stretched, so its dE/d ln V is 1.39 eV and its dE/dP is −133.6 meV per GPa.", "The remaining notes are on the crystal's structure and ground state.", "Its volume ends 7% smaller than in the measured structure from which it began. The calculation leaves out thermal and zero-point expansion."]}, "run_times": {"this_property": ["r²SCAN+rVV10 relaxation in a fixed cell, 11 runs (52 atoms, 84 k-points): from 27 s (1 step) to 2.3 min (9 steps) on 16 vCPUs (Intel Xeon), summing to 14 min.", "r²SCAN+rVV10 single point with band energies, 3 runs (52 atoms): from 16 s (20 k-points, bands at 44 k-points) to 29 s (24 k-points, bands at 65 k-points) on 16 vCPUs (Intel Xeon), summing to 70 s.", "Together these used 4.1 vCPU-hours."]}}